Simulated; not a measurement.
{"subject": "MgZnO₂ with Ta on 6.25% of the Mg sites (1.3×10²¹ cm⁻³)", "series": ["Dopants on 6.25% of the Mg sites of MgZnO₂ (1.3×10²¹ cm⁻³)", "Ta on Mg in MgZnO₂"], "host": {"name": "MgZnO₂", "space_group": "Pmc2_1", "conventional_vectors_ang": {"a": [-3.265, 0.0, 0.0], "b": [0.0, 5.614, 0.0], "c": [0.0, 0.0, -5.153]}, "about": "Its lattice was relaxed beforehand in our DFT code, with r²SCAN. It's an ordered model of an alloy whose real crystals are usually disordered.", "conduction_edge_at": "Γ", "valence_edge_at": "Γ"}, "cell": {"about": "One neutral dopant in a periodic cell with the undoped lattice, so the dopants form an ordered array, all of them substitutional, with no pairs, clusters or compensating defects. It doesn't show whether so much can be dissolved, or how much of it would be active in a real sample. In particular, one neutral dopant can't form a negative DX centre by taking another's electron.", "formula": "Mg15Zn16O32Ta", "nearest_dopants_apart_ang": 10.0, "vectors_ang": [[6.529, 5.614, 5.153], [-6.529, -5.614, 5.153], [6.529, -5.614, -5.153]]}, "structure": {"method": "r²SCAN in VASP 6.6.1 (our patched build), on a k-mesh of 3×3×3, through Γ, with our own optimiser. PBEsol first relaxed 7 starts with no symmetry in a cell of 64 atoms: the dopant on its site, with its neighbours moved out or in, with a bond broken in either of two ways, and shaken. r²SCAN then relaxed the lowest few there, each with the symmetry that it nearly had, and the best once more with no symmetry and a bond stretched. That search was repeated in a cell of 32 atoms, where free electrons cost more, and its best form, if new, was tried too. A form with less symmetry is taken only if it's lower by about 0.03 eV. In r²SCAN, a dopant whose valence differs from the replaced atom's began with a moment, and unless one is given lost it, or was lower without it. A hybrid's own relaxation, which wasn't run, might trap a carrier that this leaves free.", "known_error": "The search can miss a lower form for a dopant with two or more spare electrons. ", "site": "Mg site, beside 4 O", "point_group": "1", "keeps_the_site's_symmetry": false, "dopant's_move_ang": 0.19, "bonds_ang": ["O 1.879", "O 1.937", "O 1.941", "O 2.010"], "the_replaced_atom's_bonds_ang": ["O 1.957", "O 1.957", "O 1.967", "O 1.973"], "atoms_near_the_dopant_ang": ["Ta 0.000 0.000 0.000", "O -0.934 -0.601 -1.516", "O 0.143 -1.781 0.749", "O -1.521 0.979 0.704", "O 1.597 0.862 0.864", "Zn 1.531 0.856 -2.170", "Zn -1.843 0.927 -2.461", "Mg -0.101 -2.130 -2.452", "Mg -3.275 0.011 0.121", "Zn 1.664 2.834 0.164", "Mg 3.290 -0.010 0.150", "Zn -1.692 -2.897 0.117", "Zn -1.622 2.942 0.149", "Mg 0.019 -1.890 2.798", "Zn 1.764 -2.887 0.128", "O -0.007 -0.033 3.396", "Zn -1.622 0.933 2.854", "Zn 1.655 0.918 2.893", "O -1.634 2.767 -1.821", "O 1.606 -2.836 -1.830", "O -3.206 -1.841 0.757", "O 3.320 -0.052 -1.800", "O 1.701 2.856 -1.796", "O 0.032 3.741 0.809", "O 3.289 -1.863 0.794", "O -3.447 -0.024 -1.822", "O -1.709 -3.035 -1.826"], "other_forms": [{"energy_over_it_eV": 0.05, "site": "Mg site, beside 4 O", "point_group": "1", "keeps_the_site's_symmetry": false, "dopant's_move_ang": 0.3, "bonds_ang": ["O 1.894", "O 1.985", "O 2.005", "O 2.137"], "moment_bohr_magnetons": 1.0}, {"energy_over_it_eV": 0.46, "site": "Mg site, beside 4 O", "point_group": "m", "keeps_the_site's_symmetry": true, "dopant's_move_ang": 0.36, "bonds_ang": ["O 1.881", "O 1.990", "O 1.990", "O 2.133"], "moment_bohr_magnetons": 1.0}, {"energy_over_it_eV": 0.57, "site": "Mg site, beside 4 O", "point_group": "m", "keeps_the_site's_symmetry": true, "dopant's_move_ang": 0.34, "bonds_ang": ["O 2.003", "O 2.003", "O 2.004", "O 2.116"], "moment_bohr_magnetons": 1.8}], "notes": ["Another site or form lies close, and the other methods might prefer it."]}, "lattice_strain": {"method": "r²SCAN in VASP 6.6.1 (our patched build): the doped cell's stress, less the undoped cell's and corrected for the plane waves' cutoff and the forces left on its atoms, over the host's stiffness. This is the strain that would free the cell, to first order, averaged over the dopant's orientations. It includes the free carriers' own effect. The bands below are at the undoped lattice, and the gap's further change is the undoped host's under this strain, in r²SCAN.", "known_error": "Against measured lattices, for 17 dopants in Si, Ge, diamond, GaAs, GaSb and two oxides, the median error in the strain over the dopants' density was 0.25 Å³, or 9%, with every sign right, which passed our check. In those oxides, Nb's in SrTiO₃ was 1% too large, and Sn's in In₂O₃ 37% too small. It has no layered host.", "mean_linear_strain_percent": 0.544, "by_axis_percent": {"along a": 0.751, "along b": 1.075, "along c": -0.193}, "linear_strain_over_the_dopants'_density_ang3": 4.11, "gap's_further_change_eV": -0.041}, "bands": {"method": "Each method is a self-consistent run in VASP 6.6.1 (our patched build) on the structure above, with a Gaussian smearing of 0.08 eV and no spin–orbit coupling. Our own script unfolds its orbitals by projecting them on the host's Bloch states. A doped cell's band edge is where most of the weight of the host's edge state has gone, so the dopant's own states may lie in the gap beyond it. Where the dopant splits degenerate states, an edge or valley is the mean of those that fold onto one k-point of the cell. Changes are from the same cell with no dopant, and an edge's own shift is against the mean potential at the cores of the host's atoms beyond the dopant's neighbours. A share on an atom is that of the weight within all the atoms' spheres. Carriers count as free where over half of their orbital (or 35%, if that gives a whole number of them) lies on the host's few states nearest the edge, or nearly all on its nearest dozen, and the edge itself holds some. Two filled orbitals that share one such state evenly count as one. The plane waves reach 430 eV, with the PAW files Mg_GW, O_GW, Ta_pv and Zn_GW. The undoped host's Fermi surface for that many carriers comes from fine k-meshes of its primitive cell, in the same method, at 0 K, and gives the rigid bands' values. The unfolded band's shift and slope at one pair of k-points then give the values with the dopant, and those with the same carriers in a uniform background in its place. Those points lie away from the array's Bragg planes, on HSE06's surface for the nearest of 0.5, 1, 2 or 3 carriers in the cell. An ordered array also slows an orbital just by mixing in the host's states that it folds nearby, as a random alloy wouldn't. So the slope is divided by that which the same mixture of up to 14 of the nearest would have in the rigid bands. The Fermi level and the edges keep the array's repulsion between those states, except among nearly level ones, whose mean is taken. The optical mass is ne²/ε₀ωp², with ωp unscreened, so a measured plasma edge lies lower by about √ε∞. It has no enhancement by phonons. None of these functionals has the carriers' dynamical screening, which narrows a real doped crystal's gap, and only the hybrid has part of their exchange. The absorption edge is the lowest vertical transition that the carriers don't block, whether or not it's allowed, with no excitons or band tails. The band that holds no carriers is taken to shift as its edge does. The array folds host states near the conduction edge onto each other, and the dopant's self-consistent potential mixes them. The scattering potential is the root-mean-square matrix element between those that first become nearly level, about 1.26 eV from the edge and 0.74 Å⁻¹ apart, times the cell's volume. Where a second band is nearly level at the same wavevector, the mean includes the element with it too, which may be zero by symmetry. In the Born approximation the rate of scattering between them goes as its square. It isn't a mobility, and says nothing of scattering between other states. It's left out where the dopant mixes them strongly with further levels. Levels are from the doped cell's valence edge, and their ranges are over the k-points that were run. The dopant's own are the states with over a quarter of their weight on it, within the energies that were looked at. For these levels, an edge that isn't well defined is taken as the undoped cell's, aligned by the potential at the cores, or, in a cell with no free carriers or partly filled band, as its lowest empty level, if that is higher.", "known_error": "The masses missed our check against measured plasma energies: for 10 pairs of host and dopant, HSE06's median error was 32%, and the meta-GGAs' 19 to 34%. In HSE06, Mo in In₂O₃ got no mass, and counts as a miss. P in Ge was within 1%, Sn in In₂O₃ about 10% too light, C in GaAs 45% too heavy, and Nb in SrTiO₃ 65% too light. Two labs' masses for Al in ZnO themselves differ by a factor of 1.8. The rise of the absorption edge, or of the Fermi level over the valence edge, missed our check: for 10 donors in oxides and GaN, HSE06's was always above the measured one, by a median of 0.24 eV, or 82%, and the meta-GGAs' by 0.23 to 0.29 eV. It had the right order in 39 of the 41 pairs of one lab's samples that differ by over 0.05 eV. The gap's narrowing by carriers missed our check: for Si in β-Ga₂O₃ and Zn in GaAs, HSE06 gave only about 12% of that inferred from measurements, and the meta-GGAs about 5%. Which of a dopant's carriers are bound, and its own levels, weren't checked against measurements, and one dopant in a cell can't be a mixture of charge states. Mo on 6.25% of In₂O₃'s In sites has no free electrons here in HSE06, though measured Mo-doped films have 2 to 5×10²⁰ cm⁻³. In our tests on F in ZnO and Al in Si, a cutoff of 620 eV with finer grids moved the meta-GGAs' change of gap, Fermi level and mass by at most 1%. For Al in 54 atoms of Si, a finer k-mesh moved HSE06's by 3%, 1% and under 1%. The array's shape matters. For 147 dopants in two shapes of cell, scaled to one concentration, r²SCAN's change of gap differed by a median of 0.012 eV (28% of it), and for one in ten by over 0.04 eV, or more than its own size. Between two shapes of cell, for 120 donors and acceptors in r²SCAN, the dopant's effect on the Fermi level differed by a median of 0.006 eV (2% of its depth), and for one in ten by over 0.04 eV (9%). Its effect on the mass differed by under 4% of the mass for nine in ten.", "HSE06, a screened hybrid": {"k_mesh": "2×2×2, shifted off Γ", "spin": "It was run without spin.", "outcome": "Each dopant gives 1 free electron to the host's conduction band, or 1.3×10²¹ cm⁻³.", "undoped_gap_eV": 3.844, "gap_change_eV": 0.369, "conduction_edge": {"shift_eV": 0.309, "weight_kept_percent": 59, "on_the_dopant_percent": 26.0, "split_between": [{"shift_eV": -1.428, "weight_percent": 35}, {"shift_eV": 0.309, "weight_percent": 59}]}, "valence_edge": {"shift_eV": -0.06, "weight_kept_percent": 82, "on_the_dopant_percent": 0.5, "split_between": [{"shift_eV": -0.235, "weight_percent": 18}, {"shift_eV": 0.003, "weight_percent": 57}]}, "free_electrons": {"with_the_dopant": {"fermi_level_above_the_conduction_edge_eV": 0.736, "fermi_level_above_the_valence_edge_eV": 4.949, "absorption_edge's_rise_eV": 1.118, "optical_mass_in_electron_masses": 0.593, "unscreened_plasma_energy_eV": 1.76}, "undoped_in_a_uniform_background": {"gap_change_eV": -0.164, "fermi_level_above_the_conduction_edge_eV": 1.144, "absorption_edge's_rise_eV": 0.993, "optical_mass_in_electron_masses": 0.473, "unscreened_plasma_energy_eV": 1.96}, "undoped_with_rigid_bands": {"fermi_level_above_the_conduction_edge_eV": 1.103, "absorption_edge's_rise_eV": 1.116, "optical_mass_in_electron_masses": 0.488, "optical_mass_by_axis": {"along a": 0.479, "along b": 0.496, "along c": 0.488}, "unscreened_plasma_energy_eV": 1.93, "states_at_the_fermi_level_per_eV_cm3": 2.2e+21}}, "band_at_the_fermi_surface": {"slope_over_the_undoped_band's": 0.82, "with_only_the_seven_nearest_put_down_to_the_array": 0.82, "with_the_array's_own_slowing": 0.76, "weight_kept_percent": 78, "on_the_dopant_percent": 15.0, "mostly_in_its_shell": "d", "on_the_replaced_atom_when_undoped_percent": 0.6}, "scattering_potential_for_electrons_eV_ang3": 110.0, "impurity_bands_in_the_gap": [{"range_at_its_few_k_points_eV": [2.48, 2.74], "on_the_dopant_percent": 32, "on_its_neighbours_percent": 16, "can_hold_electrons": 2}], "dopant's_own_levels": [{"shell": "d", "lies": "in the gap", "mean_eV": 2.7, "range_eV": [2.67, 2.74], "filled_percent": 100, "on_the_dopant_percent": 33}, {"shell": "d", "lies": "in the conduction band", "mean_eV": 6.12, "range_eV": [5.61, 6.66], "filled_percent": 0, "on_the_dopant_percent": 52}], "energies_looked_at_eV": [-1.1, 7.7], "notes": ["Its k-mesh is too coarse to give a wide band's mean level or filling, and may part one such band into several entries."]}, "r²SCAN, a meta-GGA": {"k_mesh": "3×3×3, through Γ", "spin": "It was run without spin.", "outcome": "Each dopant gives 1 free electron to the host's conduction band, or 1.3×10²¹ cm⁻³.", "undoped_gap_eV": 2.658, "conduction_edge": {"note": "It isn't well defined, since the dopant spreads its weight over levels that lie well apart.", "split_between": [{"shift_eV": -0.837, "weight_percent": 47}, {"shift_eV": 0.535, "weight_percent": 47}]}, "valence_edge": {"shift_eV": -0.05, "weight_kept_percent": 81, "on_the_dopant_percent": 0.5, "split_between": [{"shift_eV": -0.21, "weight_percent": 16}, {"shift_eV": 0.01, "weight_percent": 58}]}, "free_electrons": {"with_the_dopant": {"fermi_level_above_the_valence_edge_eV": 3.857, "absorption_edge's_rise_eV": 1.208, "optical_mass_in_electron_masses": 0.649, "unscreened_plasma_energy_eV": 1.68}, "undoped_in_a_uniform_background": {"gap_change_eV": -0.03, "fermi_level_above_the_conduction_edge_eV": 1.101, "absorption_edge's_rise_eV": 1.082, "optical_mass_in_electron_masses": 0.504, "unscreened_plasma_energy_eV": 1.9}, "undoped_with_rigid_bands": {"fermi_level_above_the_conduction_edge_eV": 1.096, "absorption_edge's_rise_eV": 1.106, "optical_mass_in_electron_masses": 0.505, "optical_mass_by_axis": {"along a": 0.496, "along b": 0.516, "along c": 0.505}, "unscreened_plasma_energy_eV": 1.9, "states_at_the_fermi_level_per_eV_cm3": 2.3e+21}, "rigid_bands'_change_with_spin_orbit_coupling": {"fermi_level's_depth_eV": 0.0, "optical_mass_percent": 0}}, "band_at_the_fermi_surface": {"slope_over_the_undoped_band's": 0.78, "with_only_the_seven_nearest_put_down_to_the_array": 0.77, "with_the_array's_own_slowing": 0.71, "weight_kept_percent": 75, "on_the_dopant_percent": 16.0, "mostly_in_its_shell": "d", "on_the_replaced_atom_when_undoped_percent": 0.6}, "impurity_bands_in_the_gap": [{"mean_eV": 2.17, "range_eV": [1.87, 2.23], "filled_percent": 100, "on_the_dopant_percent": 29, "on_its_neighbours_percent": 16, "can_hold_electrons": 2}], "dopant's_own_levels": [{"shell": "d", "lies": "in the gap", "mean_eV": 2.18, "range_eV": [2.12, 2.23], "filled_percent": 100, "on_the_dopant_percent": 29}, {"shell": "d", "lies": "in the conduction band", "mean_eV": 4.84, "range_eV": [4.39, 5.31], "filled_percent": 0, "on_the_dopant_percent": 54}], "energies_looked_at_eV": [-1.1, 6.2]}, "TASK, a meta-GGA made for band gaps": {"k_mesh": "3×3×3, through Γ", "spin": "It was run without spin.", "outcome": "Each dopant gives 1 free electron to the host's conduction band, or 1.3×10²¹ cm⁻³.", "undoped_gap_eV": 3.779, "gap_change_eV": 0.284, "conduction_edge": {"shift_eV": 0.247, "weight_kept_percent": 66, "on_the_dopant_percent": 25.0, "split_between": [{"shift_eV": -1.601, "weight_percent": 26}, {"shift_eV": 0.247, "weight_percent": 66}]}, "valence_edge": {"shift_eV": -0.037, "weight_kept_percent": 80, "on_the_dopant_percent": 0.5, "split_between": [{"shift_eV": -0.188, "weight_percent": 21}, {"shift_eV": 0.04, "weight_percent": 53}]}, "free_electrons": {"with_the_dopant": {"fermi_level_above_the_conduction_edge_eV": 0.693, "fermi_level_above_the_valence_edge_eV": 4.756, "absorption_edge's_rise_eV": 0.985, "optical_mass_in_electron_masses": 0.701, "unscreened_plasma_energy_eV": 1.61}, "undoped_in_a_uniform_background": {"gap_change_eV": -0.095, "fermi_level_above_the_conduction_edge_eV": 1.032, "absorption_edge's_rise_eV": 0.945, "optical_mass_in_electron_masses": 0.511, "unscreened_plasma_energy_eV": 1.89}, "undoped_with_rigid_bands": {"fermi_level_above_the_conduction_edge_eV": 1.021, "absorption_edge's_rise_eV": 1.029, "optical_mass_in_electron_masses": 0.515, "optical_mass_by_axis": {"along a": 0.502, "along b": 0.531, "along c": 0.513}, "unscreened_plasma_energy_eV": 1.88, "states_at_the_fermi_level_per_eV_cm3": 2.3e+21}}, "band_at_the_fermi_surface": {"slope_over_the_undoped_band's": 0.73, "with_only_the_seven_nearest_put_down_to_the_array": 0.73, "with_the_array's_own_slowing": 0.7, "weight_kept_percent": 72, "on_the_dopant_percent": 22.0, "mostly_in_its_shell": "d", "on_the_replaced_atom_when_undoped_percent": 0.5}, "scattering_potential_for_electrons_eV_ang3": 71.0, "impurity_bands_in_the_gap": [{"mean_eV": 2.36, "range_eV": [2.21, 2.39], "filled_percent": 100, "on_the_dopant_percent": 32, "on_its_neighbours_percent": 17, "can_hold_electrons": 2}], "dopant's_own_levels": [{"shell": "d", "lies": "in the gap", "mean_eV": 2.36, "range_eV": [2.21, 2.39], "filled_percent": 100, "on_the_dopant_percent": 32}, {"shell": "d", "lies": "in the conduction band", "mean_eV": 5.52, "range_eV": [5.11, 6.05], "filled_percent": 0, "on_the_dopant_percent": 58}], "energies_looked_at_eV": [-1.1, 7.6]}, "LAK, a meta-GGA made for gaps and bonding": {"k_mesh": "3×3×3, through Γ", "spin": "It was run without spin.", "outcome": "Each dopant gives 1 free electron to the host's conduction band, or 1.3×10²¹ cm⁻³.", "undoped_gap_eV": 2.852, "gap_change_eV": 0.534, "conduction_edge": {"shift_eV": 0.489, "weight_kept_percent": 52, "on_the_dopant_percent": 28.0, "split_between": [{"shift_eV": -0.931, "weight_percent": 42}, {"shift_eV": 0.489, "weight_percent": 52}]}, "valence_edge": {"shift_eV": -0.045, "weight_kept_percent": 80, "on_the_dopant_percent": 0.5, "split_between": [{"shift_eV": -0.197, "weight_percent": 18}, {"shift_eV": 0.022, "weight_percent": 56}]}, "free_electrons": {"with_the_dopant": {"fermi_level_above_the_conduction_edge_eV": 0.651, "fermi_level_above_the_valence_edge_eV": 4.036, "absorption_edge's_rise_eV": 1.193, "optical_mass_in_electron_masses": 0.642, "unscreened_plasma_energy_eV": 1.69}, "undoped_in_a_uniform_background": {"gap_change_eV": -0.011, "fermi_level_above_the_conduction_edge_eV": 1.086, "absorption_edge's_rise_eV": 1.083, "optical_mass_in_electron_masses": 0.504, "unscreened_plasma_energy_eV": 1.9}, "undoped_with_rigid_bands": {"fermi_level_above_the_conduction_edge_eV": 1.084, "absorption_edge's_rise_eV": 1.092, "optical_mass_in_electron_masses": 0.505, "optical_mass_by_axis": {"along a": 0.496, "along b": 0.513, "along c": 0.505}, "unscreened_plasma_energy_eV": 1.9, "states_at_the_fermi_level_per_eV_cm3": 2.3e+21}}, "band_at_the_fermi_surface": {"slope_over_the_undoped_band's": 0.79, "with_only_the_seven_nearest_put_down_to_the_array": 0.78, "with_the_array's_own_slowing": 0.72, "weight_kept_percent": 76, "on_the_dopant_percent": 16.0, "mostly_in_its_shell": "d", "on_the_replaced_atom_when_undoped_percent": 0.6}, "impurity_bands_in_the_gap": [{"mean_eV": 2.22, "range_eV": [1.97, 2.27], "filled_percent": 100, "on_the_dopant_percent": 30, "on_its_neighbours_percent": 16, "can_hold_electrons": 2}], "dopant's_own_levels": [{"shell": "d", "lies": "in the gap", "mean_eV": 2.23, "range_eV": [2.18, 2.27], "filled_percent": 100, "on_the_dopant_percent": 31}, {"shell": "d", "lies": "in the conduction band", "mean_eV": 5.04, "range_eV": [4.57, 5.51], "filled_percent": 0, "on_the_dopant_percent": 55}], "energies_looked_at_eV": [-1.1, 6.9]}, "agreement": "The methods agree on the number of free carriers. At the undoped lattice the gap widens in HSE06, TASK and LAK. Against the rigid bands', the optical mass rises in HSE06, r²SCAN, TASK and LAK."}, "run_times": ["PBEsol relaxation of a doped cell in VASP, 14 runs (32 to 64 atoms): 179 to 3,183 s each on 8 vCPUs (AMD EPYC, Intel Xeon).", "r²SCAN relaxation of a doped cell in VASP, 15 runs (32 to 64 atoms): 183 to 9,569 s each on 32 vCPUs (AMD EPYC, Intel Xeon).", "r²SCAN bands of the doped cell in VASP (64 atoms): 447 s on 32 vCPUs (AMD EPYC).", "r²SCAN bands of the undoped cell in VASP (64 atoms): 362 s on 32 vCPUs (Intel Xeon).", "r²SCAN bands of the undoped cell with carriers in a uniform background in VASP (64 atoms): 513 s on 32 vCPUs (Intel Xeon).", "TASK bands of the doped cell in VASP (64 atoms): 687 s on 32 vCPUs (AMD EPYC).", "TASK bands of the undoped cell in VASP (64 atoms): 498 s on 32 vCPUs (AMD EPYC).", "TASK bands of the undoped cell with carriers in a uniform background in VASP (64 atoms): 613 s on 32 vCPUs (AMD EPYC).", "LAK bands of the doped cell in VASP (64 atoms): 492 s on 32 vCPUs (Intel Xeon).", "LAK bands of the undoped cell in VASP (64 atoms): 369 s on 32 vCPUs (AMD EPYC).", "LAK bands of the undoped cell with carriers in a uniform background in VASP (64 atoms): 473 s on 32 vCPUs (AMD EPYC).", "HSE06 bands of the doped cell in VASP (64 atoms): 3,157 s on 32 vCPUs (Intel Xeon).", "HSE06 bands of the undoped cell in VASP (64 atoms): 3,772 s on 32 vCPUs (Intel Xeon).", "HSE06 bands of the undoped cell with carriers in a uniform background in VASP (64 atoms): 2,348 s on 32 vCPUs (AMD EPYC).", "r²SCAN stress of the doped cell in VASP (64 atoms): 1,160 s on 16 vCPUs (AMD EPYC).", "r²SCAN stress of the undoped cell in VASP (64 atoms): 757 s on 16 vCPUs (AMD EPYC)."]}